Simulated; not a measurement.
{"formula": "Sc5Mg2Rh2Ga", "space_group": "P4/mbm", "property": "Bader charges", "method": {"name": "r²SCAN, with Bader's analysis of the density", "program": "our DFT code", "known_error": "In our tests on over 100 crystals, our DFT code's and VASP's mean charges of an element differed by 0.01 e in the median, and by about 0.3 e at most, in perchlorates, where our DFT code's match a calculation with all the electrons."}, "notes": ["A Bader charge is not an oxidation state: in a salt it's usually smaller, and in an alloy it also counts how the atoms share the space.", "Our own script averages the atoms' charges, and gives any maximum of the density on a bond between two like atoms of a non-metal or metalloid to those atoms.", "Electrons between the atoms, as in an electride, count as an atom's unless the density has a maximum there."], "values": {"mean_charges_e": {"Sc": 1.37, "Mg": 0.58, "Rh": -2.93, "Ga": -2.15}, "mean_basin_volumes_Å3": {"Sc": 13.5, "Mg": 17.2, "Rh": 36.5, "Ga": 34.3}}, "structure": {"cell": {"a": 11.17, "c": 3.351}, "sites": [["Sc", "2c", 0, 0.5, 0.5], ["Sc", "8j", 0.0698, 0.2017, 0.5], ["Mg", "4g", 0.1761, 0.6761, 0], ["Rh", "4g", 0.3703, 0.8703, 0], ["Ga", "2a", 0, 0, 0]], "relaxed_in": "r²SCAN", "starting_structure": "a calculated one from the Alexandria database"}, "ground_state": {"method": "r²SCAN", "program": "our DFT code", "energy_above_hull_meV_per_atom": 67, "magnetic_order": "none"}, "run_times": {"this_property": ["Our DFT code, r²SCAN single point with Bader charges (20 atoms, 256 k-points): 28 s on 16 vCPUs (Intel Xeon)."]}}